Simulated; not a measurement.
{"property": "formation energy and charge levels of a defect in a 2D semiconductor or insulator", "host": "monolayer TiS₃ (ZrSe₃ type)", "formula": "TiS3", "defect": "an adatom of Au", "symbol": "Au_ad", "series": ["Adatoms on monolayer TiS₃, with what is put in changing", "Monolayers with Au as an adatom, with the host changing"], "method": "Plane-wave PAW DFT in our DFT code, on a free-standing monolayer that repeats only in its plane, with no symmetry and no vibrations. r²SCAN+rVV10 made 122 rough relaxations in a cell of 64 sites at one k-point, from different sites, remade bonds, random moves and net spins, and from the lowest neutral shapes among 120 relaxations in the learned potential PET-MAD and in another. r²SCAN+rVV10 relaxed the lowest few at each charge in the main cell of 192 sites at Γ, and HSE06, which has no dispersion here, relaxed the lowest few of those, and each charge's shape at the next. r²SCAN+rVV10 also tried HSE06's lowest. rev-vdW-DF2 relaxed only r²SCAN+rVV10's lowest, or failing that HSE06's. Each of these three functionals has its own lattice, which is held. Forces were brought under 0.025 eV/Å. The charges from −2 to +2 were tried. The screened hybrid is a single point on HSE06's structure. It is r²SCAN with a share of exact exchange that follows the sheet's calculated screening, from 8% at short range to 100% at long range. Spin–orbit coupling is only in the values that name it, which are single points with any moment along the normal. Each listed charge's lowest state in the main cell was tested by our DFT code's search for lower electronic states. A charged cell is corrected to a lone defect by our own form of the dielectric-slab correction (after Komsa and others, Phys. Rev. X 4, 031044), with r²SCAN+rVV10's static polarisabilities and the far atoms' potentials.", "lab_check_and_known_error": "This kind missed its lab check for levels, sites and ionisation energies, and passed it for the type of doping. The levels were measured by tunnelling in Mo and W dichalcogenides on substrates, while these sheets are free, and are themselves uncertain by 0.1 to 0.35 eV. With spin–orbit shifts added, HSE06's one-electron levels missed 21 measured depths by 0.30 eV on average (14% of the gap, against a mark of 10%), mostly by being shallower, and ordered 87% of clearly different pairs rightly. Its charge transition levels missed 12 by 0.29 eV (15%), the screened hybrid's by 0.27 (14%), and both ordered only 55% rightly. HSE06 had the measured type of doping in 24 of 26 cases, and the site, shape or spin in 10 of 14, some of them measured on thicker crystals, and two hosts' ionisation energies missed by 3% on average. Before doubtful measurements were set aside those were 25 of 29, 10 of 15 and, for three hosts, 6%. No formation energy was checked against a measurement. In r²SCAN+rVV10, and mostly in Mo and W dichalcogenides, a cell about twice as large moved formation energies and levels by 0.02 eV on average (under 1% of the mean energy or gap), though a shallow carrier's can move by 0.2. In that functional VASP repeated 49 formation energies to 0.02 eV on average (0.7% of their mean size), and 99 levels to under 0.01 eV (0.3% of the gap). In 59 cases from across this kind, a search with three times the starts found an HSE06 state that was over 0.1 eV lower (4% of a typical gap) at 10 of 195 charges, by up to 0.85 eV, though at none in a Mo or W dichalcogenide.", "definitions": "A defect counts as named while its guests stay near their sites and no other atom leaves its own by most of a bond. Other defects of the same atoms, such as swaps, weren't searched in full. Charge transition levels are thermodynamic, between the lowest shapes and spins found at each charge, and include the weakly screened energy of charging a sheet in vacuum. Of the band gaps, only the screened hybrid's and G₀W₀'s have that energy too, so a level just beyond another method's edge (a negative depth) can be inside a free sheet's gap. The screened hybrid's depths can be a few tenths of an eV too large, as its gap is mostly wider than G₀W₀'s and lacks spin–orbit coupling. A substrate or a dielectric would narrow the gap, and make donors and acceptors shallower. A carrier spreads over the cell if its mean weight on the outer half of the atoms is over 60% of that on all. A charge that is only such a carrier isn't counted, and a method that doesn't hold a charge has no value for its levels. A defect that is positive at mid-gap acts as a donor, and one that is negative as an acceptor, while a neutral one may still be a deep trap. There two charges are given where a level lies within 0.1 eV, and a neutral defect's spread carrier counts as given up. The screening length is 2π times the in-plane polarisability. One-electron levels are Kohn–Sham eigenvalues above that method's valence band, aligned by the far atoms with no charge correction. They're among the ten bands on either side of the last filled one, less those that spread over the cell. Without spin or spin–orbit coupling each holds two electrons. HSE06's solid reservoirs have r²SCAN+rVV10's cells, which are scaled to its own minimum unless they hold layers, chains or molecules. In a limit that is rich in one of the host's elements, the monolayer sets the other's, and no further compound is considered. A method in which the monolayer is unstable against its elements has no such limits. Heights count from the bent sheet, and nearest atoms are in Å from the defect's middle, with z along the normal. Moments are Hirshfeld's. A small v is a vacancy.", "notes": ["At the charge +2, r²SCAN+rVV10 didn't hold a further hole at the defect.", "At the charge -1, r²SCAN+rVV10 didn't hold a further electron at the defect.", "At the charge -2, r²SCAN+rVV10 didn't hold a further electron at the defect."], "host_values": {"lattice_constants_Å": {"HSE06": [3.395, 5.007], "r²SCAN+rVV10": [3.401, 5.007], "rev-vdW-DF2": [3.396, 4.993]}, "bonds_in_HSE06_Å": {"S–S": [2.03], "Ti–S": [2.44, 2.47, 2.66]}, "band_gap_eV": {"HSE06": 1.09, "screened hybrid": 1.51, "r²SCAN+rVV10": 0.52, "rev-vdW-DF2": 0.3, "r²SCAN+rVV10 with spin–orbit coupling": 0.52, "G₀W₀ from r²SCAN, on HSE06's structure": 1.37}, "valence_band_from_the_vacuum_eV": {"HSE06": -5.76, "screened hybrid": -6.03, "r²SCAN+rVV10": -5.59, "rev-vdW-DF2": -5.58, "r²SCAN+rVV10 with spin–orbit coupling": -5.59}, "static_screening_length_in_r²SCAN+rVV10_Å": 69.6, "formation_energy_eV_per_formula_unit": {"HSE06": -4.48, "r²SCAN+rVV10": -4.47, "rev-vdW-DF2": -4.16}}, "formation_energy_when_neutral_eV": {"caution": "Some of these results are doubtful; see the notes after them.", "from fcc Au": {"HSE06": 1.97, "r²SCAN+rVV10": 2.04, "rev-vdW-DF2": 1.81}, "notes_on_the_results": {"caution": ["The defect overlaps its images, so this value depends on the cell's size. In r²SCAN+rVV10 it moves by +0.19 eV from Γ to the zone's boundary. In r²SCAN+rVV10 and rev-vdW-DF2 a carrier spreads over the cell, unlike in HSE06."]}}, "energy_released_as_the_free_neutral_atom_joins_the_sheet_eV": {"HSE06": 0.94, "r²SCAN+rVV10": 1.78, "rev-vdW-DF2": 1.56}, "charge_with_the_Fermi_level_at_mid_gap": {"HSE06": "+1 or 0", "screened hybrid": "+1 or 0", "r²SCAN+rVV10": "+1", "rev-vdW-DF2": "+1"}, "charges_stable_within_the_gap": {"HSE06": [1, 0], "screened hybrid": [1, 0]}, "charge_transition_levels": [{"transition": "(+1/0)", "caution": "Some of these results are doubtful; see the notes after them.", "from_the_vacuum_eV": {"HSE06": -5.28, "screened hybrid": -5.25, "r²SCAN+rVV10": -5.38, "rev-vdW-DF2": -5.58, "r²SCAN+rVV10 with spin–orbit coupling": -5.38}, "above_the_valence_band_eV": {"HSE06": 0.49, "screened hybrid": 0.77, "r²SCAN+rVV10": 0.21, "rev-vdW-DF2": 0.0, "r²SCAN+rVV10 with spin–orbit coupling": 0.2}, "below_the_conduction_band_eV": {"HSE06": 0.61, "screened hybrid": 0.73, "r²SCAN+rVV10": 0.32, "rev-vdW-DF2": 0.3, "r²SCAN+rVV10 with spin–orbit coupling": 0.31}, "notes_on_the_results": {"caution": ["The defect overlaps its images, so this value depends on the cell's size. In r²SCAN+rVV10 it moves by +0.19 eV from Γ to the zone's boundary. In r²SCAN+rVV10, rev-vdW-DF2 and r²SCAN+rVV10 with spin–orbit coupling a carrier spreads over the cell, unlike in HSE06. At the charge +1 the same atoms were 0.5 eV lower as another defect, in r²SCAN+rVV10's rough search, which isn't counted."]}}], "agreement_of_the_methods": "HSE06, r²SCAN+rVV10 and rev-vdW-DF2 agree on the sign of the formation energy from the elements, and span 0.23 eV, or 11% of the largest. HSE06, screened hybrid, r²SCAN+rVV10 and rev-vdW-DF2 agree on its charge at mid-gap, though a level lies close to there. From the vacuum, the 4 functionals' (+1/0) levels span 0.33 eV, or 30% of HSE06's gap.", "states": [{"charge": 1, "method": "HSE06", "net_spin_μB": 0, "structure": "One Au lies 0.63 Å beyond the sheet's outer plane of atoms, in line with a site of S on the sheet's far side along the normal, with 2 S at 2.30 Å and 1 Ti at 2.72 Å. Of the host's atoms, these have drawn apart: S–Ti from 2.47 to 3.29 Å and S–Ti from 2.47 to 3.30 Å.", "Bader_charges_e": ["Au +0.14"], "one_electron_levels_in_the_gap_eV": {"HSE06": [], "r²SCAN+rVV10 with spin–orbit coupling": []}, "charge_correction_eV": 0.73, "nearest_atoms": ["Au 0.00 0.00 3.49", "S 2.21 0.64 3.49", "S -2.22 0.63 3.49", "Ti -0.01 1.43 1.18", "S 1.70 -2.53 2.84", "S -1.71 -2.53 2.84", "S 1.73 2.47 2.66", "S -1.75 2.47 2.67", "S -0.01 -0.99 0.50"]}, {"charge": 0, "method": "HSE06", "net_spin_μB": 1, "structure": "One Au lies 0.69 Å beyond the sheet's outer plane of atoms, in line with a site of S on the sheet's far side along the normal, with 2 S at 2.30 Å and 1 Ti at 2.76 Å. Of the host's atoms, these have drawn apart: S–Ti from 2.47 to 3.29 Å and S–Ti from 2.47 to 3.38 Å.", "largest_moments_μB": ["Ti 0.77", "Ti 0.12"], "Bader_charges_e": ["Au +0.11"], "one_electron_levels_in_the_gap_eV": {"HSE06": ["0.11: up, filled, 71% on Ti, 28% on S"], "r²SCAN+rVV10 with spin–orbit coupling": []}, "nearest_atoms": ["Au 0.00 0.00 3.57", "S -2.23 0.57 3.55", "S 2.23 0.57 3.55", "Ti -0.06 1.48 1.24", "S 1.79 2.43 2.75", "S 1.69 -2.56 2.84", "S -1.72 -2.56 2.83", "S -1.85 2.45 2.78", "S -0.01 -1.06 0.50"]}], "lowest_neutral_shapes_of_the_search": [{"method": "r²SCAN+rVV10, roughly, in the small cell", "above_the_lowest_eV": 0.0, "net_spin_μB": 1, "structure": "One Au lies 0.61 Å beyond the sheet's outer plane of atoms, in line with a site of S on the sheet's far side along the normal, with 2 S at 2.30 Å and 1 Ti at 2.72 Å. Of the host's atoms, these have drawn apart: S–Ti from 2.49 to 3.20 Å and S–Ti from 2.49 to 3.42 Å."}, {"method": "r²SCAN+rVV10, roughly, in the small cell", "above_the_lowest_eV": 0.45, "net_spin_μB": 1, "structure": "One Au lies 1.47 Å beyond the sheet's outer plane of atoms, in line with a site of S along the normal, with 4 S at 2.63, 2.66 and 2.69 (×2) Å."}, {"method": "r²SCAN+rVV10, roughly, in the small cell", "above_the_lowest_eV": 0.47, "net_spin_μB": 1, "structure": "One Au lies 2.00 Å beyond the sheet's outer plane of atoms, leaning from its nearest atom, with 1 S at 2.35 Å."}, {"method": "r²SCAN+rVV10, roughly, in the small cell", "above_the_lowest_eV": 0.47, "net_spin_μB": 1, "structure": "One Au lies 1.79 Å beyond the sheet's outer plane of atoms, leaning from its nearest atom, with 1 S at 2.39 Å."}], "run_times": ["r²SCAN+rVV10 single point in our DFT code (64 atoms): 19 s on 4 vCPUs (AMD EPYC).", "r²SCAN+rVV10 rough relaxations of the search, up to eight in turn, in our DFT code, 19 runs (65 atoms): 39 to 5,784 s each on 4 vCPUs (AMD EPYC 9755).", "relaxations with a learned potential, and not DFT (65 atoms): 10 s on one shared H100.", "relaxations with the learned potential PET-MAD, and not DFT (65 atoms): 340 s on 16 vCPUs (AMD EPYC).", "r²SCAN+rVV10 single point in our DFT code, 4 runs (192 to 193 atoms): 58 to 296 s each on 16 vCPUs (AMD EPYC, AMD EPYC 9755, Intel Xeon 6975P-C).", "r²SCAN+rVV10 relaxation in our DFT code, 11 runs (193 atoms): 156 to 686 s each on 16 vCPUs (AMD EPYC 9755, Intel Xeon 6975P-C).", "HSE06 single point in our DFT code (192 atoms): 14 s on one H200.", "HSE06 relaxation in our DFT code, 2 runs (193 atoms): 19 to 61 s each on one H100.", "HSE06 search for a lower electronic state in our DFT code, 2 runs (193 atoms): 65 to 82 s each on one H100.", "r²SCAN+rVV10 search for a lower electronic state in our DFT code, 2 runs (193 atoms): 692 to 897 s each on 16 vCPUs (Intel Xeon 6975P-C).", "screened hybrid single point in our DFT code (192 atoms): 42 s on one H200.", "screened hybrid single point with a search for a lower electronic state in our DFT code, 2 runs (193 atoms): 57 to 183 s each on one H100.", "rev-vdW-DF2 single point in our DFT code (192 atoms): 39 s on 16 vCPUs (AMD EPYC).", "rev-vdW-DF2 relaxation with a search for a lower electronic state in our DFT code, 2 runs (193 atoms): 190 to 570 s each on 16 vCPUs (AMD EPYC 9755, Intel Xeon 6975P-C).", "r²SCAN+rVV10 spin–orbit single point in our DFT code (192 atoms): 20 s on one H200.", "r²SCAN+rVV10 spin–orbit single point with a search for a lower electronic state in our DFT code, 2 runs (193 atoms): 26 to 57 s each on one H100."]}